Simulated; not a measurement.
{"formula": "Na2CdInO4", "space_group": "P2/m", "property": "magnetic ground state among collinear orders", "method": {"name": "r²SCAN", "program": "dft", "known_error": "On oxides and halides that come out as metals without a U in our tests, it told rightly whether a magnet has a net moment or is an antiferromagnet in 25 of 44, and gave moments to 32 of 38 that have no magnetic order. Its competing phases and elements may have used any of our builds. Put on one zero, their energies agreed within 0.13 meV per atom in nine of ten, but about one magnetic run in fifty ended in another state."}, "notes": ["The moments are spins alone, and a site's is that within a sphere whose radius is about 0.4 of its atom's shortest bond.", "A label such as O1 counts that element's sites, in the structure's order.", "r²SCAN can give a metal moments that are too large, or that the real one lacks, and can choose the wrong order."], "caution": "Some of these results are doubtful; see the notes after them.", "structure": {"cell": {"a": 5.65, "b": 3.267, "c": 5.764, "beta": 108.85}, "sites": [["Na", "1a", 0, 0, 0], ["Na", "1e", 0.5, 0.5, 0], ["Cd", "1f", 0, 0.5, 0.5], ["In", "1g", 0.5, 0, 0.5], ["O", "2m", 0.2512, 0, 0.7214], ["O", "2n", 0.2688, 0.5, 0.2826]], "relaxed_in": "r²SCAN", "starting_structure": "a calculated one from the Alexandria database"}, "values": {"magnetic_order": "ferromagnetic", "kind_of_order_is_decided_in_this_method": false, "net_moment_μB_per_formula_unit": 1.0, "magnetisation_T": 0.12, "site_moments_μB": {"Cd": 0.11, "O1": 0.29, "O2": 0.17}, "spin_polarisation_at_fermi_level_percent": -100, "whole_band_gap_of_the_insulating_spin_eV": 2.89, "list_of_orders": [{"order": "parallel spins", "energy_meV_per_magnetic_atom": 0}, {"order": "spins opposed in none of the O2–O2 pairs at 2.98 Å, none of the O1–O2 pairs at 3.04 Å, all of the O1–O1 pairs at 3.52 Å and all of the O2–O2 pairs at 3.67 Å", "energy_meV_per_magnetic_atom": 1.5}, {"order": "spins opposed in all of the O2–O2 pairs at 2.98 Å and all at 3.67 Å (0.2 μB on only half of the O)", "energy_meV_per_magnetic_atom": 11.8}]}, "ground_state": {"method": "r²SCAN", "program": "dft", "energy_above_hull_meV_per_atom": 54}, "notes_on_the_results": {"notes": ["By their coarse meshes of k-points, the list's energies can be several meV off.", "The polarisation is averaged over about 0.1 eV, and is negative since it favours the minority spin.", "The magnetic order is undecided, since the lowest states are too close to rank with confidence. One of them has opposed spins and no net moment, and the values are for another.", "This is the lowest state found from 32 collinear starts. The list's distances and energies, per O, are from rougher runs with fewer k-points, on the structure relaxed from parallel spins. With the two compared states relaxed and with the full k-points, the best other state lies 1.5 meV per O higher. The list leaves out further states, from +12.8 up.", "It is a half-metal, with its gap in the majority spin. The crystal's carriers and moments are those of holes in its anions' p bands. A functional without exact exchange spreads such holes too far, and so can a hybrid on the same symmetric structure. A real crystal would probably trap them, on single anions or in bonds between two, and not be a magnetic metal."]}}